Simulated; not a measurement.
{"formula": "BaCaMg2Sn2", "space_group": "P-3m1", "property": "plasma frequency and Fermi velocity", "method": {"name": "r²SCAN", "program": "The DFT code and BoltzTraP2 26.3.1", "known_error": "In our tests on 28 metals, its plasma frequencies missed the measured ones by 13% in the median and were mostly too high, most of all in the magnets Fe and FeSn, at 1.7 and 2.6 times the measured."}, "notes": ["BoltzTraP2 interpolated the bands from 147 irreducible k-points. The sums over the Fermi surface are at 300 K, without spin–orbit coupling. The plasma frequency is Drude's, unscreened. All electrons are taken to have one mean free path λ, which isn't calculated. Correlations that make electrons heavier are left out."], "structure": {"cell": {"a": 4.988, "c": 8.431}, "sites": [["Ba", "1a", 0, 0, 0], ["Ca", "1b", 0, 0, 0.5], ["Mg", "2d", "1/3", "2/3", 0.3276], ["Sn", "2d", "1/3", "2/3", 0.7213]], "relaxed_in": "r²SCAN", "starting_structure": "a calculated one from the Alexandria database"}, "values": {"plasma_frequency_eV": 1.85, "rms_fermi_velocity_1e5_m_per_s": 5.46, "resistivity_times_mean_free_path_1e-16_ohm_m2": 81.4, "lowest_plasma_frequency_eV": 1.8, "highest_plasma_frequency_eV": 1.87, "resistivity_times_mean_free_path_along_best_axis_1e-16_ohm_m2": 79.8, "resistivity_times_mean_free_path_along_worst_axis_1e-16_ohm_m2": 84.9}, "ground_state": {"method": "r²SCAN", "program": "dft", "energy_above_hull_meV_per_atom": 36, "magnetic_order": "none"}, "notes_on_the_results": {"notes": ["The plasma frequency is 1.87 eV in the ab plane and 1.80 along c, with a root mean square of 1.85. On their own k-mesh, these sums have 0.13 states per eV and atom at the Fermi level.", "The resistivity times λ is 79.8 × 10⁻¹⁶ Ω m² in the ab plane and 84.9 along c, with a harmonic mean of 81.4."]}, "run_times": {"this_property": ["r²SCAN single point with band energies, 2 runs (6 atoms, 288 k-points): 15 s (bands at 54 k-points) and 23 s (bands at 147 k-points) on 4 vCPUs (AMD EPYC).", "r²SCAN single point with band energies (6 atoms, 288 k-points, bands at 320 k-points): 10 s on 16 vCPUs (AMD EPYC).", "BoltzTraP2, band interpolation and Boltzmann transport, 2 runs (6 atoms, 4 bands): 4 s (54 irreducible k-points) and 4 s (147 irreducible k-points) on 4 vCPUs (AMD EPYC).", "Together these used 5.7 vCPU-minutes."]}}